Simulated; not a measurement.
{"formula": "Ca2MgAg2", "space_group": "P4/mbm", "property": "optical response and colour of a metal", "method": {"name": "r²SCAN", "program": "dft", "known_error": "In our tests on 21 metals, its reflectance near 633 nm missed the measured one by 4 percentage points in the median, but by 19 to 28 in copper, TiN and AuAl₂, and in an earlier test by 38 in VN."}, "notes": ["The spectrum is that of independent particles, without local fields or spin–orbit coupling. The free electrons' damping isn't calculated, but taken as 0.1 eV. The transitions between bands are smeared by 0.1 eV, and their lifetimes, which would smooth peaks and dips, are left out.", "A reflectance is a flat surface's at normal incidence, and the colour is that of its mirror reflection in daylight. They and ε are means over polarisations. The film is free-standing and has that mean ε, and the sunlight is AM1.5G. The sphere is far smaller than the wavelength, and a value for a range is a mean over photon energy.", "r²SCAN puts the filled d bands of Ag too high, so any transitions from them begin too low, in a true metal by some tenths of an eV.", "The lowest plasmon is taken as the first energy at which ε₁ rises through zero with an ε₂ under 2, or under 5 if that zero is sharp. The strongest peak of energy loss can lie far higher."], "structure": {"cell": {"a": 7.843, "c": 4.193}, "sites": [["Ca", "4g", 0.1723, 0.6723, 0], ["Mg", "2b", 0, 0, 0.5], ["Ag", "4h", 0.3724, 0.8724, 0.5]], "relaxed_in": "r²SCAN", "starting_structure": "a calculated one from the Open Quantum Materials Database"}, "values": {"unscreened_plasma_energy_of_free_electrons_eV": 5.24, "least_unscreened_plasma_energy_over_polarisations_eV": 5.09, "polarisation_of_plasmon_and_onset": "none, as they are those of the mean ε", "lowest_plasmon_eV": 4.55, "interband_onset_eV": null, "width_of_clear_window_above_plasmon_eV": 0.0, "reflectance_percent": {"450 nm": 68, "550 nm": 79, "633 nm": 80, "650 nm": 82}, "permittivity_at_633_nm": {"ε1": -13, "ε2": 5.7}, "interband_ε2": {"0.5 eV": 59, "0.75 eV": 45, "1 eV": 38, "1.25 eV": 20, "1.5 eV": 12, "2 eV": 5.4, "3 eV": 3.1, "5 eV": 2.6}, "plasmonic_quality_−ε1/ε2_at_633_nm": 2.3, "colour_CIELAB": {"L*": 91, "a*": -2, "b*": 7, "C*": 7}, "sunlight_absorbed_by_an_opaque_piece_percent": 21, "daylight_through_a_10_nm_film_percent": 49, "width_of_hyperbolic_range_eV": 0.0, "absorption_of_a_small_sphere_in_water_um2_per_um3": {"400 to 700 nm": 39, "700 to 1350 nm": 3.1}, "mean_interband_ε2_from_800_to_2500_nm": 33}, "ground_state": {"method": "r²SCAN", "program": "dft", "energy_above_hull_meV_per_atom": 20, "magnetic_order": "none"}, "notes_on_the_results": {"notes": ["The free electrons' plasma energy is 5.24 eV (5.3 across c and 5.1 along c). With the transitions between bands, the lowest plasmon lies at 4.55 eV, where the mean ε₁ rises through zero and ε₂, with the free electrons' part, is 1.7. By axis, the lowest plasmons are: 4.60 eV across c and none under 8 eV (a zero at 4.44 eV is too damped) along c.", "Up to 8 eV, the mean ε₂ of the transitions between bands has a local peak of 3.5 at 5.4 eV. It is already over 1 at 0.3 eV, the lowest energy that is looked at, so no onset is given. It is over 1 at the plasmon, so no clear window, in which it would stay under 1, opens there.", "At 633 nm, by axis, ε is −15 + 5.4i across c and −8.0 + 6.4i along c. Depending on the polarisation, it reflects 85% across c and 69% along c, a contrast of 17 points by the unrounded values.", "Between 0.5 and 5 eV, a small sphere of it in water absorbs with its most prominent peak at 3.68 eV, where its cross-section for each volume is 168 μm² per μm³ and ε is −2.9 + 1.8i for the polarisation that absorbs most. The sphere's plasmon needs ε₁ near −3.5 and a small ε₂.", "From 4.45 eV to 4.60 eV, ε₁ is negative for one polarisation and positive for another. But to count as hyperbolic it has to be larger in size than ε₂ in both, and no such range is 0.05 eV wide. Within that stretch it comes nearest at 4.53 eV, where ε is −0.21 + 1.5i across c and 0.27 + 2.1i along c."]}, "run_times": {"this_property": ["r²SCAN single point with independent-particle optics (10 atoms, 224 k-points, 112-point k-mesh for the optics, 163 bands, k·p interpolation between the k-points): 1.9 min on 4 vCPUs (AMD EPYC)."]}}